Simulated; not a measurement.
{"formula": "Sc2Pd3Au2", "space_group": "C2/m", "property": "electric field gradients and quadrupole couplings", "method": {"name": "r²SCAN", "program": "our DFT code", "known_error": "These runs use's own PAW data, which differ from the ground state's."}, "notes": ["The gradients are for atoms at rest. Vzz is the tensor's principal value of largest size. A coupling is the size of eQVzz/h, for the isotope's tabulated quadrupole moment Q (Stone, IAEA, INDC(NDS)-0833, 2021). A site's number counts its element's sites in the structure's order.", "Spin–orbit coupling is left out, which can move the gradients at and beside Au. In our tests it moved some heavy elements' by next to nothing, and Bi's in Bi₂Se₃ by over half."], "caution": "Some of these results are doubtful; see the notes after them.", "values": {"sites": {"Sc": {"Vzz_1e21_V_per_m2": 0.87, "asymmetry": 0.47, "isotope": "45Sc", "quadrupole_coupling_size_MHz": 4.61, "highest_NQR_line_MHz": 0.965}, "Pd1": {"Vzz_1e21_V_per_m2": -14.5, "asymmetry": 0.06, "isotope": "105Pd", "quadrupole_coupling_size_MHz": 231, "highest_NQR_line_MHz": 69.4}, "Pd2": {"Vzz_1e21_V_per_m2": 6.71, "asymmetry": 0.02, "isotope": "105Pd", "quadrupole_coupling_size_MHz": 107, "highest_NQR_line_MHz": 32.1}, "Au": {"Vzz_1e21_V_per_m2": -9.52, "asymmetry": 0.87, "Vzz_axis": "at 44° to its shortest bond (to Pd)", "isotope": "197Au", "quadrupole_coupling_size_MHz": 126, "highest_NQR_line_MHz": 70.4}}}, "structure": {"cell": {"a": 9.214, "b": 3.929, "c": 6.546, "beta": 96.75}, "sites": [["Sc", "4i", 0.4196, 0, 0.2585], ["Pd", "2a", 0, 0, 0], ["Pd", "4i", 0.2861, 0, 0.8604], ["Au", "4i", 0.1371, 0, 0.4209]], "relaxed_in": "r²SCAN", "starting_structure": "a calculated one from the Alexandria database"}, "ground_state": {"method": "r²SCAN", "program": "our DFT code", "energy_above_hull_meV_per_atom": 43, "magnetic_order": "none"}, "notes_on_the_results": {"notes": ["By Löwdin's projections in our DFT code, Au's d orbitals hold 9.64 electrons, and dxy + dx²−y² − (dxz + dyz)/2 − dz² is 0.00, with z along the axis of Vzz. These counts move charge from anions to cations, so they compare only between sites with like neighbours, and to about 0.03 electron. A positive imbalance makes Vzz more positive, but uneven p orbitals, which aren't counted, often outweigh it.", "The gradient at Pd1 and Pd2 is what is left of large parts that cancel. In our repeats of gradients over 0.3 × 10²¹ V/m² that passed our other checks, our DFT code's and VASP's sizes differed by over a quarter at 3 of 36 sites of Pd.", "The gradient at Au is less sure than the known error says. Those of linear gold(I) were 11 to 38% too small, and those of square-planar gold(III) up to 1.9 mm/s off, most of all where the measured one is near zero.", "At Sc, Pd1 and Pd2, a coarser mesh of k-points may change the gradient by up to a quarter, or by 0.04 × 10²¹ V/m² where it is small.", "Where the asymmetry is near 1, Vzz's sign and axis say little."]}, "run_times": {"this_property": ["Our DFT code, r²SCAN single point with electric field gradients (7 atoms, 3,600 k-points): 51 s on 16 vCPUs (Intel Xeon).", "Our DFT code, r²SCAN single point with electric field gradients on a coarser k-mesh as a check (7 atoms, 1,620 k-points): 92 s on 4 vCPUs (Intel Xeon).", "Our DFT code, r²SCAN single point (7 atoms, 784 k-points): 25 s on 16 vCPUs (Intel Xeon).", "Together these used 26 vCPU-minutes."]}}